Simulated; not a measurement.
{"formula": "Nb2P4O15", "space_group": "P2_1", "property": "Pockels effect", "method": {"name": "r²SCAN perturbation theory for χ⁽²⁾, the Raman tensors, the Born charges and the vibrations at Γ, in a clamped cell at 0 K and at low optical frequency", "program": "The DFT code, with our own scripts for combining those by Veithen, Gonze and Ghosez's formula", "known_error": "In our tests on ten bulk crystals with gaps over 1.5 eV in r²SCAN, a main entry was typically 16% from the measured one and 0.6 to 1.3 times it, but three or four times off against films of AlN and GaN, and other entries were rougher."}, "notes": ["r is in Voigt's notation, with x along a, y along b and z normal to both. Symmetry gives the entries that aren't listed, and all change sign in the inverted crystal.", "Each largest value is over all polarisations of the light and directions of the field. The field's sense, which isn't given, is the one that makes r positive, and its parts' signs follow that.", "A field E changes the refractive index n by −n³rE/2.", "The electrons' and the ions' parts are given for the six largest entries only.", "The remaining notes are on the crystal's structure and ground state.", "In a wide-gap oxide of Ti, V, Nb, Ta, Mo or W, the gap in r²SCAN is typically 0 to 15% below the measured edge of absorption, by our tests."], "values": {"largest_r_pm_per_V": 0.71, "largest_n3r_pm_per_V": 3.4, "largest_n3r_over_the_permittivity_along_the_field_pm_per_V": 0.49, "of_the_largest_r": {"light_polarised": "at θ = 73° from z and φ = 116° from x", "field": "at θ = 51° from z and φ = 109° from x", "electrons_part_pm_per_V": 0.29, "ions_part_pm_per_V": 0.42, "clamped_permittivity_along_the_field": 7.09}, "of_the_largest_n3r_over_the_permittivity": {"light_polarised": "at θ = 73° from z and φ = 112° from x", "field": "at θ = 58° from z and φ = 96° from x", "refractive_index": 1.683, "r_pm_per_V": 0.7, "electrons_part_pm_per_V": 0.29, "ions_part_pm_per_V": 0.41, "clamped_permittivity_along_the_field": 6.81}, "r_pm_per_V": {"r22": 0.66, "r63": -0.42, "r43": 0.26, "r61": 0.26, "r32": 0.22, "r52": -0.08, "r41": 0.01, "r12": 0.0}, "electrons_parts_pm_per_V": {"r22": 0.27, "r63": -0.02, "r43": 0.24, "r61": 0.11, "r32": 0.23, "r52": -0.02}, "ions_parts_pm_per_V": {"r22": 0.39, "r63": -0.4, "r43": 0.03, "r61": 0.15, "r32": -0.02, "r52": -0.06}, "refractive_indices_for_light_polarised": {"at θ = 32° from z and φ = 0° from x": 1.671, "along b": 1.676, "at θ = 58° from z and φ = 180° from x": 1.711}}, "structure": {"cell": {"a": 8.435, "b": 6.649, "c": 10.951, "beta": 105.79}, "sites": [["Nb", "2a", 0.1961, 0, 0.4017], ["Nb", "2a", 0.2158, 0.9766, 0.8975], ["P", "2a", 0.1732, 0.6731, 0.1432], ["P", "2a", 0.1901, 0.2971, 0.6577], ["P", "2a", 0.413, 0.6149, 0.6113], ["P", "2a", 0.4163, 0.3512, 0.1456], ["O", "2a", 0.0153, 0.5566, 0.094], ["O", "2a", 0.0355, 0.4152, 0.5983], ["O", "2a", 0.1606, 0.2149, 0.3159], ["O", "2a", 0.1707, 0.809, 0.7769], ["O", "2a", 0.1735, 0.809, 0.2534], ["O", "2a", 0.1993, 0.2271, 0.7909], ["O", "2a", 0.2193, 0.1273, 0.5739], ["O", "2a", 0.2218, 0.7826, 0.0376], ["O", "2a", 0.2815, 0.7108, 0.5113], ["O", "2a", 0.3089, 0.1986, 0.0661], ["O", "2a", 0.319, 0.5193, 0.1975], ["O", "2a", 0.3451, 0.4425, 0.6823], ["O", "2a", 0.4463, 0.0215, 0.4294], ["O", "2a", 0.464, 0.957, 0.9143], ["O", "2a", 0.4818, 0.7692, 0.7213]], "relaxed_in": "r²SCAN", "starting_structure": "a calculated one from the Materials Project"}, "ground_state": {"method": "r²SCAN", "program": "dft", "energy_above_hull_meV_per_atom": 15, "magnetic_order": "none"}, "notes_on_the_results": {"notes": ["The electrons' response keeps r²SCAN's own gap, which is about 4.1 eV on its k-mesh, though a mesh can miss the band edges. The cell is clamped, as above its acoustic resonances, so the part that a piezoelectric strain adds is left out.", "The product n³r is largest for about the same light and field as r.", "The remaining notes are on the crystal's structure and ground state.", "The crystal's relaxation began in space group P1 with 42 atoms in the primitive cell, and ended within 0.03 Å of the higher symmetry of space group P2_1."]}, "run_times": {"this_property": ["r²SCAN DFPT Raman tensors and χ⁽²⁾ with their ground state (42 atoms, 12 k-points, further k-points of its own for the field's response): 4.0 min on 16 vCPUs (AMD EPYC).", "r²SCAN DFPT Γ-point phonons, permittivity and Born charges with their ground state (42 atoms, 18 k-points, further k-points of its own for the field's response): 4.5 min on 16 vCPUs (AMD EPYC).", "Together these used 2.3 vCPU-hours."]}}